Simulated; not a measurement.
{"title": "A matched pair for the selective deposition of Ru: Ru(EtCp)₂, with EtOH as the inhibitor, on oxidised Co and on SiOCH", "precursor": "Ru(EtCp)₂ [bis(ethylcyclopentadienyl)ruthenium]", "inhibitor": "EtOH [ethanol]", "co-reactant": "H₂ [hydrogen]", "series": ["Selective deposition: Ru(EtCp)₂ [bis(ethylcyclopentadienyl)ruthenium], after EtOH [ethanol], on two surfaces. The first is each member in turn, and the second is methylated amorphous SiO₂ (a model of SiOCH), with 2.8 Si–CH₃ and 1.4 OH per nm²", "Selective deposition: Ru(EtCp)₂ [bis(ethylcyclopentadienyl)ruthenium], after each inhibitor, on two surfaces. The first is wurtzite CoO(0001) with 5.7 bridging OH per nm² (a model of cobalt's native oxide), and the second is methylated amorphous SiO₂ (a model of SiOCH), with 2.8 Si–CH₃ and 1.4 OH per nm²"], "method": "Plane-wave PAW DFT, on periodic slabs. Learned potentials quenched any glass and proposed the poses and paths, and r²SCAN+rVV10 refined the lowest, so it gives the structures, bond lengths and charges. The other functionals' energies are single points on those structures, with hybrids only where the slab has a gap. A lower pose or path may exist, and only a few sorts of first reaction were searched. On a layer those were up to three sorts at what is left of the surface, and one attack on the inhibitor.", "known_errors": "Such calculations failed our test of whether they predict a measured selectivity. A kinetic rule, which we fixed beforehand, turned their energies into a call of growth on one surface, on the other, or with no selectivity. It was right for 22 of 50 published cases (44%), where always saying “no selectivity” is right for 25. Of the 25 selective cases it got 6 and had 3 backwards, and it called 9 of the other 25 selective. Where all the functionals agreed it was right for 19 of 38. On 24 further cases it got 11, as does that same guess. This tests the slabs, the energies and that rule together, and says nothing of any one energy's accuracy. The simpler comparisons of rates that are given here weren't tested themselves, and neither they nor the methods' agreement should be read as a forecast of whether or where a film grows. Each surface is one small, ideal patch, which is taken to stay as it is. A rate is that of the most reactive site that was found, however scarce, so a face with few such sites can seem as reactive as one with many. Steps, grain boundaries, dirt, later reactions, the precursor's decomposition in the gas and the growth of nuclei are left out, so a ratio of first steps' rates isn't a film's selectivity. This method's transition states missed our check against measurements: r²SCAN+rVV10 put 18 of 19, mostly of small molecules on silicon and metals, lower against the gas than experiments do, and was off by 0.38 eV on average (76% of their mean size, or 3.7 decades in a rate at 250 °C), and rev-vdW-DF2 by 0.30 eV (59%). A second check judged r²SCAN+rVV10's mean errors by pass marks that we fixed beforehand. Its measurements are mostly of small molecules, and its desorptions mostly of weakly bound ones, near 200 K. The 55 free-energy barriers to desorption from metals were 22% off, mostly too high, which passes, but is no better than guessing one value for all (rev-vdW-DF2 was 30% off, mostly too low, and misses). Without Au and Ag r²SCAN+rVV10's error is 32%, which would miss. The 31 on bare oxides and graphite were 18% off, which passes (rev-vdW-DF2 was 29% off, and misses). The 20 prefactors of desorption were 1.5 decades off, mostly too high, which only just passes, but is no better than guessing one value for all. The 16 free-energy barriers to a first reaction on metals were 26% off, mostly too low, which misses (rev-vdW-DF2 was 26% off, mostly too low, and misses). The 14 free-energy barriers to a layer's decomposition on metals were 51% off, mostly too high, which misses, and is no better than guessing one value for all (rev-vdW-DF2 was 50% off, and misses). The worst was four times too high, in a perfect layer that left its fragments no free site, and 3 more layers gave no value. The 10 chances that a precursor reacts at a collision were 4.2 decades off, too high in 8, which misses, and is no better than guessing one value for all (rev-vdW-DF2 was 4.0 decades off, too high in 8, and misses). About half of those references are our estimates from the dose that saturates a face, whereas the calculation is for its best site. The 12 chances that H₂ or CH₄ reacts at a collision with a metal were 1.6 decades off, too high in 12, which passes (rev-vdW-DF2 was 1.0 decades off, too high in 10, and passes). The 43 full layers' densities were 27% off, which misses. On metals the outcome was right for 42 of 43 molecules that react on heating, and 18 of 27 that leave whole, which misses. Another 5 of its slowest cases hadn't ended. No rate was checked for a precursor of Mo, Ru or Hf, on a native oxide, or for any precursor on a layer. On the cobalt oxide, rev-vdW-DF2 and optB88-vdW nearly close the slab's gap (to 0.1 and 0.2 eV, against 0.9 in r²SCAN+rVV10 and 2.6 in HSE06-D3(BJ)), so their values there deserve less trust. For two layers' loss by heat they put the products 0.4 to 1.1 eV (18 to 36%) below r²SCAN+rVV10's, where HSE06-D3(BJ) put them 0.3 eV above. The SiOCH slab may not be in its lowest form. ", "definitions": "Energies are electronic ones, in eV, with no zero-point term. A binding energy, a top and a reaction energy count from the surface and the molecule apart, and are negative where they lie lower. A reaction's top is its highest saddle, or what stands in for one, and its products may lie higher still. Its barrier is that top above the whole molecule's bound state, as it's given. No barrier was searched between that state and the gas or a path's start, so the desorption barrier is taken as the binding's size. A reaction's values are those of the site where its path was followed, and its product may lie lower at another. A table of the fastest reaction's rates takes each method's own fastest at each temperature. But on a layer each reaction's way in from the gas was followed too, and gives the top where it's the harder step. A layer's loss counts from the intact layer, with any co-reactant apart. It's that of one of the better-held molecules, so a weaker one may go sooner, and the last ones later. A method that has no value for it is given r²SCAN+rVV10's in the fates. Those and the uptakes are a freshly dosed layer's, before any co-reactant. A star marks what is bound to the surface, and ·H a molecule or ligand that has taken up a hydrogen.", "rates": {"about": "Rates are by transition-state theory, from each named method's energies on r²SCAN+rVV10's structures, with a value for each temperature. The spread is the range of the methods' logarithms. rev-vdW-DF2 and optB88-vdW are close kin, so their agreement shows little. Gases are ideal, with their translation, rigid rotation, symmetry number and spin. Calculated vibrations are r²SCAN+rVV10's harmonic ones, of the whole molecule and of the surface's light atoms that it engages. A small imaginary one counts as real, and any under 50 cm⁻¹ is raised to that. Estimated vibrations come from a rule of ours, which turns a gas's rigid motions into soft vibrations and is fitted to calculated ones, so their prefactors are only typical ones. On 919 calculated states, most of them outside that fit, it misses the free energy's thermal part by 12% on average (about 13-fold in a rate at 280 °C), and by far more with bulky ligands, so it's shifted to match a like calculated state where there is one. For a bulky precursor that is bonded or reacting on an insulator's layer, that shift instead comes from fits of ours to how tightly its structure is held, made on about 4,000 calculated states. With each face left out in turn, they miss those states' thermal part by 5% on average (about threefold in a rate at 250 °C). They're less sure in the most crowded states, and at a top that is no saddle. Every site is taken to cover 0.2 nm², to match the calculated one, to ignore its neighbours and to trap each molecule that strikes it while it's empty. Desorption follows from that by detailed balance. “At once” marks a constant over kT/h, about 10¹³ s⁻¹, where this theory fails and no spread is given. A reaction's rate is how fast an unreacted site is converted for good, if that were its only reaction. A product can fall back until its by-product leaves, or until a further step uses it up, which is assumed to take a second. Only the time that a site spends unreacted is counted, so a rate can exceed that step's. A reaction with no barrier, whose product lies below the bound molecule, is taken straight from the gas, with no wait as that molecule, so its rate is an upper limit. A layer's group that leaves as a molecule counts as lost only once it's in the gas. The rate includes the wait for a molecule, so it can't exceed the collisions, and methods that all reach that limit may still differ on the barrier. Tunnelling, other conformers and a weakly bound molecule's free gliding are left out, so the spread isn't the whole error. These are single steps on an ideal face, and not rates of growth.", "celsius": [150, 250, 350], "pressures_Pa": {"precursor": 10, "inhibitor": 100, "co-reactant": 100}}, "surfaces": {"oxidised Co": {"is": "wurtzite CoO(0001) with 5.7 bridging OH per nm² (a model of cobalt's native oxide)", "note": "A real native oxide is disordered, has the metal beneath it, and is closer to Co(OH)₂ and rock-salt CoO, whose Co has six bonds. Wurtzite stands in for those because a rock-salt slab had several orbital states within about 0.1 eV, between which repeated runs differed. No Hubbard U is applied to Co.", "slab's_band_edges_from_the_vacuum_eV": {"r²SCAN+rVV10": {"highest_filled": -4.19, "lowest_empty": -3.25}, "HSE06-D3(BJ)": {"highest_filled": -5.26, "lowest_empty": -2.65}}}, "SiOCH": {"is": "methylated amorphous SiO₂ (a model of SiOCH), with 2.8 Si–CH₃ and 1.4 OH per nm²", "note": "This is one patch of 1.5 nm² of one glass, whose sites differ from each other and from other patches'. It has strained small rings, and hollows about 5 Å deep. Its methyls are all on top, where a real low-k film also has them inside, and often pores.", "slab's_band_edges_from_the_vacuum_eV": {"r²SCAN+rVV10": {"highest_filled": -7.73, "lowest_empty": -1.43}, "HSE06-D3(BJ)": {"highest_filled": -8.57, "lowest_empty": -1.24}}}}, "precursor_on_the_clean_surfaces": {"SiOCH": {"cell": "1.45 nm², 109 atoms before the gas, 1×1 k-points and 540 eV", "whole_molecule": {"held_by": "no bond or hydrogen bond, going by distances", "shortest_distances_Å": {"its C to the face's H": 2.1}, "bader_charge_of_the_bound_molecule_e": 0.03, "binding_energy_eV": {"r²SCAN+rVV10": -0.84, "rev-vdW-DF2": -0.77, "optB88-vdW": -1.1, "HSE06-D3(BJ)": -0.97, "ωB97M-V": -0.9, "spread": "0.33 eV (39%)"}, "vibrations": "calculated", "desorption": {"log10_prefactor_per_second_at_250_C": 17.3, "log10_rate_constant_per_second": {"r²SCAN+rVV10": [8.6, 10.3, 11.4], "rev-vdW-DF2": [9.3, 10.9, 11.9], "optB88-vdW": [5.5, 7.8, 9.3], "HSE06-D3(BJ)": [7.0, 9.0, 10.3], "ωB97M-V": [7.8, 9.6, 10.8], "spread": [3.8, 3.1, 2.6]}}}, "fastest_reaction_by_r²SCAN+rVV10_at_250_C": {"equation": "O–H* + Ru(EtCp)₂ → O–Ru(EtCp)* + EtCpH", "doubts": ["Some of these results are doubtful; see the notes after them."], "sort": "exchange of its EtCp with the face's O–H", "lengths_at_its_top_Å": {"O–H, parting": 1.24, "H–C, forming": 1.35, "Ru–O, forming": 2.17}, "barrier_eV": {"r²SCAN+rVV10": 2.02, "rev-vdW-DF2": 1.98, "optB88-vdW": 1.91, "HSE06-D3(BJ)": 2.21, "ωB97M-V": 2.35, "spread": "0.44 eV (22%)"}, "top_eV": {"r²SCAN+rVV10": 1.18, "rev-vdW-DF2": 1.2, "optB88-vdW": 0.81, "HSE06-D3(BJ)": 1.24, "ωB97M-V": 1.44, "spread": "0.63 eV (53%)"}, "reaction_energy_with_the_by_product_in_the_gas_eV": {"r²SCAN+rVV10": 1.98, "rev-vdW-DF2": 1.89, "optB88-vdW": 1.57, "HSE06-D3(BJ)": 1.96, "ωB97M-V": 2.02, "spread": "0.45 eV (23%)"}, "desorption_barrier_of_the_by_product_eV": {"r²SCAN+rVV10": 1.73, "rev-vdW-DF2": 1.62, "optB88-vdW": 1.71, "HSE06-D3(BJ)": 1.57, "ωB97M-V": 1.57, "spread": "0.16 eV (9%)"}, "vibrations": "calculated", "log10_prefactor_per_second_at_250_C": 12.2, "notes_on_the_results": {"doubts": ["A stretch of its way has no located saddle, and a higher one may lie there."]}}}}, "inhibitor_on_the_clean_surfaces": {"oxidised Co": {"cell": "1.40 nm², 120 atoms before the gas, 1×1 k-points and 540 eV", "doubts": ["Some of these results are doubtful; see the notes after them."], "whole_molecule": {"held_by": "1 bond between its O and the face's Co and 1 hydrogen bond between its H and the face's O", "shortest_distances_Å": {"its O to the face's Co": 1.99, "its H to the face's O": 1.47}, "its_most_stretched_bond": "O–H, by 8%", "bader_charge_of_the_bound_molecule_e": 0.01, "binding_energy_eV": {"r²SCAN+rVV10": -1.16, "rev-vdW-DF2": -1.08, "optB88-vdW": -1.18, "HSE06-D3(BJ)": -1.13, "spread": "0.10 eV (9%)"}, "vibrations": "calculated", "desorption": {"log10_prefactor_per_second_at_250_C": 16.7, "log10_rate_constant_per_second": {"r²SCAN+rVV10": [3.6, 6.1, 7.8], "rev-vdW-DF2": [4.5, 6.9, 8.4], "optB88-vdW": [3.4, 5.9, 7.7], "HSE06-D3(BJ)": [4.0, 6.4, 8.1], "spread": [1.1, 1.0, 0.7]}}}, "fastest_reaction_by_r²SCAN+rVV10_at_250_C": {"equation": "OH* + EtOH → OEt* + H₂O (one of its paths)", "doubts": ["Its rate, and any one energy for its whole equation, let the by-product leave as the product takes its settled form, which has more bonds to the face. No barrier to that was searched for, so the rate is an upper limit.", "Some of these results are doubtful; see the notes after them."], "sort": "condensation of its O–H with the face's O–H group", "vibrations": "calculated", "notes_on_the_results": {"doubts": ["No barrier was found on the path to its product, so its rate is an upper limit."]}}, "log10_rate_of_the_fastest_reaction_per_site_per_second": {"r²SCAN+rVV10": [5.6, 5.5, 5.5], "rev-vdW-DF2": [5.6, 5.5, 5.5], "optB88-vdW": [5.6, 5.5, 5.5], "HSE06-D3(BJ)": [5.6, 5.5, 5.4], "spread": [0.0, 0.0, 0.1]}, "other_reactions": [{"equation": "EtOH → OEt* + H*, by O–H scission", "notes_on_the_results": {"doubts": ["No barrier was found.", "At 250 °C its product mostly falls back."]}}, {"equation": "OH* + EtOH → OEt* + H₂O (one of its paths)", "doubts": ["Some of these results are doubtful; see the notes after them."], "notes_on_the_results": {"doubts": ["It rises to its products, with no saddle.", "Another proposed path, which might be lower, came to nothing in DFT."]}}], "notes_on_the_results": {"doubts": ["The face has rearranged under the bound molecule, in that 1 of its Co–O bonds parted. The binding includes that, and no barrier to it was searched for."]}}, "SiOCH": {"cell": "1.45 nm², 109 atoms before the gas, 1×1 k-points and 540 eV", "whole_molecule": {"held_by": "1 hydrogen bond between its O and the face's H and 1 hydrogen bond between its H and the face's O", "shortest_distances_Å": {"its O to the face's H": 1.7, "its H to the face's O": 2.17}, "bader_charge_of_the_bound_molecule_e": 0.03, "binding_energy_eV": {"r²SCAN+rVV10": -0.77, "rev-vdW-DF2": -0.73, "optB88-vdW": -0.86, "HSE06-D3(BJ)": -0.78, "ωB97M-V": -0.77, "spread": "0.13 eV (17%)"}, "vibrations": "calculated", "desorption": {"log10_prefactor_per_second_at_250_C": 16.5, "log10_rate_constant_per_second": {"r²SCAN+rVV10": [8.6, 10.2, 11.2], "rev-vdW-DF2": [9.2, 10.6, 11.5], "optB88-vdW": [7.6, 9.3, 10.4], "HSE06-D3(BJ)": [8.6, 10.1, 11.1], "ωB97M-V": [8.6, 10.2, 11.2], "spread": [1.6, 1.3, 1.1]}}}, "fastest_reaction_by_r²SCAN+rVV10_at_250_C": {"equation": "OH* + EtOH → OEt* + H₂O", "sort": "condensation of its O–H with the face's O–H group", "lengths_at_its_top_Å": {"O–H, parting": 1.13, "Si–O, parting": 1.86, "H–O, forming": 1.32, "Si–O, forming": 1.79}, "barrier_eV": {"r²SCAN+rVV10": 1.24, "rev-vdW-DF2": 1.22, "optB88-vdW": 1.27, "HSE06-D3(BJ)": 1.33, "ωB97M-V": 1.32, "spread": "0.11 eV (9%)"}, "top_eV": {"r²SCAN+rVV10": 0.47, "rev-vdW-DF2": 0.49, "optB88-vdW": 0.41, "HSE06-D3(BJ)": 0.55, "ωB97M-V": 0.55, "spread": "0.14 eV (30%)"}, "desorption_barrier_of_the_by_product_eV": {"r²SCAN+rVV10": 0.34, "rev-vdW-DF2": 0.3, "optB88-vdW": 0.35, "HSE06-D3(BJ)": 0.31, "ωB97M-V": 0.31, "spread": "0.05 eV (15%)"}, "vibrations": "calculated and estimated", "log10_prefactor_per_second_at_250_C": 11.6}, "log10_rate_of_the_fastest_reaction_per_site_per_second": {"r²SCAN+rVV10": [-2.8, -4.2, -3.4], "rev-vdW-DF2": [-5.5, -4.4, -3.6], "optB88-vdW": [-3.4, -3.6, -2.9], "HSE06-D3(BJ)": [-3.0, -4.7, -4.0], "ωB97M-V": [-2.8, -4.5, -4.0], "spread": [2.7, 1.1, 1.1]}, "other_reactions": [{"equation": "EtOH → OEt* + H*, by O–H scission, opening one of the face's Si–O bonds", "notes_on_the_results": {"doubts": ["At 250 °C its product mostly falls back."]}}]}}, "inhibitor_layers": {"oxidised Co": {"form": "a layer of C₂H₅O from EtOH, held by O–Co bonds, in place of some of the face's OH (EtOH + OH* → C₂H₅O* + H₂O)", "molecules_in_the_cell": 8, "molecules_per_nm2": 5.7, "height_Å": 2.9, "bonds_to_the_face": {"O–Co": {"for_each_molecule": 2.2, "mean_Å": 2.09}}, "share_of_the_face_hidden_from_above": 0.92, "widest_opening_from_above_Å": 1.2, "widest_opening_with_one_missing_Å": 1.7, "energy_of_adding_the_first_eV": {"r²SCAN+rVV10": -0.13, "rev-vdW-DF2": -0.11, "optB88-vdW": -0.17, "HSE06-D3(BJ)": -0.12, "spread": "0.06 eV (46%)"}, "loss_by_heat": {"equation": "C₂H₅O* → C₂H₄O + H*", "doubts": ["Some of these results are doubtful; see the notes after them."], "top_eV": {"r²SCAN+rVV10": 1.46, "rev-vdW-DF2": 1.45, "optB88-vdW": 1.38, "HSE06-D3(BJ)": 1.47, "spread": "0.09 eV (6%)"}, "reaction_energy_with_the_by_product_in_the_gas_eV": {"r²SCAN+rVV10": 2.26, "rev-vdW-DF2": 1.78, "optB88-vdW": 1.92, "HSE06-D3(BJ)": 2.3, "spread": "0.52 eV (23%)"}, "vibrations": "calculated and estimated", "log10_rate_per_molecule_per_second": {"r²SCAN+rVV10": [-5.4, -0.9, 1.8], "rev-vdW-DF2": [-3.1, -0.1, 2.0], "optB88-vdW": [-2.3, 0.6, 2.6], "HSE06-D3(BJ)": [-5.9, -1.3, 1.6], "spread": [3.6, 1.9, 1.0]}, "notes_on_the_results": {"doubts": ["Its top has no imaginary vibration among the atoms that were moved, so it's very flat, or needs more of the face to move.", "The layer is crowded, in that its weakest molecule gains up to 0.3 eV less than a lone one in r²SCAN+rVV10. Any one molecule's loss can relieve that, so a fast loss may only thin the layer."]}}}, "SiOCH": {"doubts": ["Some of these results are doubtful; see the notes after them."], "height_Å": 2.4, "bonds_to_the_face": {"O–Si": {"for_each_molecule": 1.0, "mean_Å": 1.63}}, "hydrogen_bonds": {"the face's O–H to its O": {"for_each_molecule": 0.4, "mean_Å": 1.77}}, "share_of_the_face_hidden_from_above": 0.6, "widest_opening_from_above_Å": 4.0, "widest_opening_with_one_missing_Å": 4.1, "face's_protons_left_in_the_cell": {"O–H": 7}, "energy_of_adding_the_first_eV": {"r²SCAN+rVV10": -1.29, "rev-vdW-DF2": -1.25, "optB88-vdW": -1.39, "HSE06-D3(BJ)": -1.29, "ωB97M-V": -1.29, "spread": "0.14 eV (11%)"}, "notes_on_the_results": {"doubts": ["By r²SCAN+rVV10 this form wouldn't be taken up in 100 s at 100 Pa and then stay for a second, between 100 and 300 °C, so the layer may not form.", "Its first molecule's energy is -1.29 eV in r²SCAN+rVV10, where the separate calculation of its reactions on the clean face gave -0.85, at another site or in another pose or cell."]}}}, "precursor_on_a_full_layer": {"oxidised Co": {"note": "These take the layer as given, though r²SCAN+rVV10 doesn't show it to stay at 350 °C.", "cell": "1.40 nm², with 168 atoms in the slab and its layer, 1×1 k-points and a cutoff of 540 eV", "not_searched": ["The layer leaves no site for exchange of its EtCp with the face's O–H.", "The clean face's reaction Ru(EtCp)₂ → Ru(EtCp)* + EtCp* wasn't searched here."], "whole_molecule": {"held_by": "no bond or hydrogen bond, going by distances", "shortest_distances_Å": {"its H to an inhibitor's H": 2.23}, "height_of_its_Ru_above_the_undisturbed_layer's_highest_heavy_atom_Å": 3.0, "bader_charge_of_the_bound_molecule_e": 0.0, "binding_energy_eV": {"r²SCAN+rVV10": -0.67, "rev-vdW-DF2": -0.6, "optB88-vdW": -0.9, "HSE06-D3(BJ)": -0.7, "spread": "0.30 eV (45%)"}, "vibrations": "estimated", "desorption": {"log10_prefactor_per_second_at_250_C": 18.2, "log10_rate_constant_per_second": {"r²SCAN+rVV10": [11.6, 12.9, "at once"], "rev-vdW-DF2": [12.4, "at once", "at once"], "optB88-vdW": [8.9, 10.7, 11.9], "HSE06-D3(BJ)": [11.2, 12.6, "at once"], "spread": [3.5, null, null]}}}, "fastest_reaction_by_r²SCAN+rVV10_at_250_C": {"equation": "Ru(EtCp)₂ → C₁₄H₁₇Ru* + H*, by C–H scission", "doubts": ["Some of these results are doubtful; see the notes after them."], "sort": "scission of one of its C–H bonds", "lengths_at_its_top_Å": {"C–H, parting": 1.45, "H–O, forming": 1.26, "C–Co, forming": 2.11}, "barrier_eV": {"r²SCAN+rVV10": 2.18, "rev-vdW-DF2": 2.26, "optB88-vdW": 2.33, "HSE06-D3(BJ)": 2.33, "spread": "0.15 eV (7%)"}, "top_eV": {"r²SCAN+rVV10": 1.51, "rev-vdW-DF2": 1.65, "optB88-vdW": 1.44, "HSE06-D3(BJ)": 1.63, "spread": "0.21 eV (14%)"}, "reaction_energy_eV": {"r²SCAN+rVV10": 1.13, "rev-vdW-DF2": 1.27, "optB88-vdW": 1.01, "HSE06-D3(BJ)": 1.22, "spread": "0.26 eV (23%)"}, "vibrations": "estimated", "log10_prefactor_per_second_at_250_C": 12.4, "notes_on_the_results": {"doubts": ["By r²SCAN+rVV10 at 250 °C its product mostly falls back, so its rate rests on the assumed further step, and would be higher if that is quicker."]}}, "log10_rate_of_the_fastest_reaction_per_site_per_second": {"r²SCAN+rVV10": [-28.9, -26.2, -24.3], "rev-vdW-DF2": [-30.5, -27.4, -25.4], "optB88-vdW": [-27.4, -24.9, -23.3], "HSE06-D3(BJ)": [-29.9, -27.0, -25.0], "spread": [3.1, 2.5, 2.1]}}, "SiOCH": "It wasn't calculated, since this layer isn't shown to stay at any of these temperatures, by any of the methods."}, "precursor_on_a_layer_with_one_molecule_missing": {"oxidised Co": {"note": "These take the layer as given, though r²SCAN+rVV10 doesn't show it to stay at 350 °C.", "cell": "1.40 nm², with 162 atoms in the slab and its layer, 1×1 k-points and a cutoff of 540 eV", "not_searched": ["The clean face's reaction Ru(EtCp)₂ → Ru(EtCp)* + EtCp* wasn't searched here."], "whole_molecule": {"held_by": "no bond or hydrogen bond, going by distances", "shortest_distances_Å": {"its H to an inhibitor's H": 2.24}, "height_of_its_Ru_above_the_undisturbed_layer's_highest_heavy_atom_Å": 4.0, "bader_charge_of_the_bound_molecule_e": 0.0, "binding_energy_eV": {"r²SCAN+rVV10": -0.55, "rev-vdW-DF2": -0.45, "optB88-vdW": -0.69, "HSE06-D3(BJ)": -0.59, "spread": "0.24 eV (44%)"}, "vibrations": "estimated", "desorption": {"log10_rate_constant_per_second": {"r²SCAN+rVV10": ["at once", "at once", "at once"], "rev-vdW-DF2": ["at once", "at once", "at once"], "optB88-vdW": [11.4, 12.7, "at once"], "HSE06-D3(BJ)": [12.6, "at once", "at once"]}}}, "fastest_reaction_by_r²SCAN+rVV10_at_250_C": {"equation": "Ru(EtCp)₂ → C₁₄H₁₇Ru* + H*, by C–H scission, and then H₂O leaves to the gas", "doubts": ["Some of these results are doubtful; see the notes after them."], "sort": "scission of one of its C–H bonds", "lengths_at_its_top_Å": {"C–H, parting": 1.46, "H–O, forming": 1.19, "C–Co, forming": 2.17}, "barrier_eV": {"r²SCAN+rVV10": 1.51, "rev-vdW-DF2": 1.64, "optB88-vdW": 1.58, "HSE06-D3(BJ)": 1.68, "spread": "0.17 eV (11%)"}, "top_eV": {"r²SCAN+rVV10": 0.96, "rev-vdW-DF2": 1.2, "optB88-vdW": 0.89, "HSE06-D3(BJ)": 1.09, "spread": "0.31 eV (32%)"}, "reaction_energy_with_the_by_product_in_the_gas_eV": {"r²SCAN+rVV10": 2.08, "rev-vdW-DF2": 1.91, "optB88-vdW": 1.67, "HSE06-D3(BJ)": 2.08, "spread": "0.41 eV (20%)"}, "desorption_barrier_of_the_by_product_eV": {"r²SCAN+rVV10": 1.31, "rev-vdW-DF2": 0.92, "optB88-vdW": 0.99, "HSE06-D3(BJ)": 1.23, "spread": "0.39 eV (30%)"}, "vibrations": "calculated and estimated", "log10_prefactor_per_second_at_250_C": 11.4, "notes_on_the_results": {"doubts": ["Its saddle wasn't followed down to the reactants and the products.", "The search moved inhibitors by up to 3.0 Å across the face, and the energies include that. No barrier to those moves was calculated, so the layer may block more than this shows.", "Other bonds changed too, or an inhibitor was pushed up, and the energies include that."]}}, "log10_rate_of_the_fastest_reaction_per_site_per_second": {"r²SCAN+rVV10": [-23.2, -18.5, -15.3], "rev-vdW-DF2": [-21.1, -16.8, -13.9], "optB88-vdW": [-18.3, -14.5, -12.0], "HSE06-D3(BJ)": [-23.2, -18.5, -15.3], "spread": [4.9, 4.0, 3.3]}, "other_reactions": [{"equation": "O–H* + Ru(EtCp)₂ → O–Ru(EtCp)* + EtCpH", "doubts": ["Its way in between the inhibitors wasn't followed all the way from the gas, and may have a higher point.", "Some of these results are doubtful; see the notes after them."], "r²SCAN+rVV10": {"reaction_energy_with_the_by_product_in_the_gas_eV": 2.54}, "notes_on_the_results": {"doubts": ["Other bonds changed too, or an inhibitor was pushed up, and the energies include that."]}}]}, "SiOCH": "It wasn't calculated, since this layer isn't shown to stay at any of these temperatures, by any of the methods."}, "comparison": {"about": "These are calculated steps on ideal slabs, and no forecast of whether or where a film grows, even where the methods agree. A rule that we built on such steps called 22 of 50 published cases of selective deposition rightly (44%), where always saying “no selectivity” gets 25. What follows comes from the same states as the rates above. The precursor's uptake is how often an empty site gains it for at least a second. Where the bound molecule stays that long, every collision is assumed to count, less any that a calculated saddle before that state turns back. Otherwise it's the collisions times the chance of its likeliest reaction that leaves its central atom there. It has a range where a product can fall back or carry that atom off, or where the whole molecule, if it ignored its neighbours, would fill most sites but leaves within a second, as the further step that uses that state up takes a second or no time. Where r²SCAN+rVV10 has a by-product leave within that second, its calculated exit is the further step, and gives no range. By our own criterion the inhibitor stays where a lone molecule takes the layer's form within 100 s at 100 Pa, and then can't return to the gas within a second. A form that loses an H to a metal, or an acidic one to a bare metallic nitride's N or a metal's adsorbed O (whose hop to the metal is assumed), stays instead unless it's over 0.2 eV uphill in free energy, with that H adsorbed or gone as H₂ at 0.1 Pa, and always where we lack the H's energy. The layer is then taken to be complete, unless heat removes one of its molecules, or takes one over the top of a scission on a metal (other than a β hydrogen's), within a second, which may only thin it, and the precursor then has no rate. Nor has it where a form that wouldn't last crosses such a top, or loses one of two fragments other than H, sooner than it returns to the gas. Otherwise, where no form stays the surface is taken to be clean, though a few molecules may still break there, and where only another form does, whose layer wasn't calculated, the precursor has no rate. A layer is full by our own cut-off on what a further molecule gains, and a missing molecule's site is as it was before the inhibitor came. Further bonds, cross-links and reactions of a molecule's leftover ligands are left out, and only a few sorts of loss were searched. A form that has given off a by-product is assumed not to return, though on a hydroxylated oxide it might, by taking a neighbouring OH's proton.", "the_inhibitor's_fate": {"oxidised Co": {"r²SCAN+rVV10": ["stays", "stays", "thins or decomposes"], "rev-vdW-DF2": ["stays", "stays", "thins or decomposes"], "optB88-vdW": ["stays", "thins or decomposes", "thins or decomposes"], "HSE06-D3(BJ)": ["stays but may not fill its layer", "stays but may not fill its layer", "thins or decomposes"]}, "SiOCH": {"r²SCAN+rVV10": ["has no known fate (its layer's energies and a lone molecule's disagree)", "has no known fate (its layer's energies and a lone molecule's disagree)", "doesn't stay"], "rev-vdW-DF2": ["doesn't stay by the paths that were found", "has no known fate (its layer's energies and a lone molecule's disagree)", "doesn't stay"], "optB88-vdW": ["has no known fate (its layer's energies and a lone molecule's disagree)", "has no known fate (its layer's energies and a lone molecule's disagree)", "doesn't stay"], "HSE06-D3(BJ)": ["has no known fate (its layer's energies and a lone molecule's disagree)", "has no known fate (its layer's energies and a lone molecule's disagree)", "doesn't stay"], "ωB97M-V": ["has no known fate (its layer's energies and a lone molecule's disagree)", "has no known fate (its layer's energies and a lone molecule's disagree)", "doesn't stay"]}}, "log10_of_the_precursor's_uptake_on_oxidised Co_over_that_on_SiOCH": {"without the inhibitor": {"r²SCAN+rVV10": ["11.7 to 15.6", 12.4, 9.8], "rev-vdW-DF2": ["13.1 to 16.1", 12.7], "optB88-vdW": ["9.9 to 13.6", 10.9, 8.9], "HSE06-D3(BJ)": ["12.6 to 15.9", 12.1, 9.5]}}, "at_250_C": {"the inhibitor": "By r²SCAN+rVV10, on oxidised Co the inhibitor stays, and on SiOCH it has no known fate (its layer's energies and a lone molecule's disagree). On oxidised Co heat removes a better-held molecule of the layer in very roughly 10^1 s (C₂H₅O* → C₂H₄O + H*, +2.3 eV), which may only thin it, as it's crowded. What that leaves can differ from the calculated gap. On oxidised Co no rate is given for the layer's loss by H₂. On SiOCH the inhibitor would react in about 10^4.2 s, so a longer dose or a slightly lower barrier would leave some of it. By optB88-vdW, on oxidised Co it thins or decomposes.", "without the inhibitor": "By r²SCAN+rVV10, on oxidised Co the precursor is taken up by reacting (Ru(EtCp)₂ → C₁₄H₁₇Ru* + H*, by C–H scission, and then H₂O leaves to the gas, taking the face's OH with it (one of its paths)), at about 10^-2 s⁻¹. On oxidised Co part of that reaction's way has no calculated top, so the rate may be too high. On SiOCH the precursor is taken up by reacting (O–H* + Ru(EtCp)₂ → O–Ru(EtCp)* + EtCpH), at under 10^-10 s⁻¹. On SiOCH part of that reaction's way has no calculated top, so the rate may be too high. Its calculated uptake is at least tenfold faster on oxidised Co by all 4 methods."}}, "run_times": {"about": "Measured hours of all the calculations that this pair draws on, most of which other records share. A card is a GPU.", "programs": ["dft", "dft", "PET-MAD-S 1.6.0", "PET-OMat-S 1.0.0", "simple-dftd3 1.7"], "r²SCAN+rVV10": {"core_hours": 2887.48, "card_hours": 5.37}, "rev-vdW-DF2": {"core_hours": 139.47}, "optB88-vdW": {"core_hours": 151.09}, "HSE06-D3(BJ)": {"core_hours": 753.2, "card_hours": 0.56}, "ωB97M-V": {"core_hours": 0.48, "card_hours": 0.19}, "searches, and other runs": {"core_hours": 659.13, "card_hours": 0.4}}}